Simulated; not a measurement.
{"formula": "MnSb2O4", "space_group": "P4_2/mbc", "property": "shifts of the vibrations at Γ with pressure", "method": {"name": "harmonic modes at Γ, from force constants by displacements in r²SCAN+U, in cells with 2% less and more volume, with the shape and atoms relaxed, in the same magnetic order", "program": "The DFT code, with our own scripts for the modes and their slopes", "known_error": "We haven't tested a magnet's slopes against measurement, but in 14 insulators without moments, half of 62 measured slopes, all under 10 cm⁻¹ per GPa, were met within 0.4."}, "notes": ["A Grüneisen parameter is −d ln ν/d ln V, and a slope is that times the frequency over the bulk modulus, both at zero pressure and 0 K.", "Under 50 cm⁻¹ neither a Grüneisen parameter nor a slope counts as a value, since a small error in the forces can change them much.", "In our tests, two codes' Grüneisen parameters differed by up to 0.15 for lines above 170 cm⁻¹, and mostly by up to 0.4 for those from 90 to 150, and none under 90 was compared. For a line near 90 cm⁻¹ that pressure softens fast, they were −5.9 and −4.4.", "Polar modes are taken at their transverse frequencies.", "The values leave out spin–orbit coupling.", "The remaining notes are on the crystal's structure and ground state.", "In our tests on oxides of divalent Mn or Ni, the gap in r²SCAN with a U was mostly too narrow, by up to 1.8 eV.", "r²SCAN+U can choose the wrong magnetic order, or give one to a crystal that really has none."], "values": {"highest_mode_slope_cm-1_per_GPa": 5.6, "highest_mode_gruneisen_parameter": 0.36, "least_gruneisen_parameter_of_modes_from_50_cm-1": -3.4, "modes": [{"frequency_cm-1": 49, "symmetry": "B1g", "allowed_in": "Raman", "gruneisen_parameter": null, "slope_cm-1_per_GPa": null, "kinetic_energy_and_motion": "Sb 80%, O 20%"}, {"frequency_cm-1": 53, "symmetry": "Eg", "allowed_in": "Raman", "gruneisen_parameter": 0.0, "slope_cm-1_per_GPa": 0.0, "kinetic_energy_and_motion": "Sb 89%"}, {"frequency_cm-1": 58, "symmetry": "B1u", "allowed_in": "neither Raman nor infrared", "gruneisen_parameter": -3.4, "slope_cm-1_per_GPa": -4.2, "kinetic_energy_and_motion": "Sb 69%, O 21%"}, {"frequency_cm-1": 73, "symmetry": "Eu", "allowed_in": "infrared", "gruneisen_parameter": 0.6, "slope_cm-1_per_GPa": 0.9, "kinetic_energy_and_motion": "Sb 78%"}, {"frequency_cm-1": 78, "symmetry": "A2g", "allowed_in": "neither Raman nor infrared", "gruneisen_parameter": -0.3, "slope_cm-1_per_GPa": -0.5, "kinetic_energy_and_motion": "Sb 83%"}, {"frequency_cm-1": 84, "symmetry": "A2g", "allowed_in": "neither Raman nor infrared", "gruneisen_parameter": 2.0, "slope_cm-1_per_GPa": 3.5, "kinetic_energy_and_motion": "Sb 82%, O 18%"}, {"frequency_cm-1": 88, "symmetry": "B1u", "allowed_in": "neither Raman nor infrared", "gruneisen_parameter": -1.0, "slope_cm-1_per_GPa": -1.9, "kinetic_energy_and_motion": "O 39%, Mn 37%, Sb 24%"}, {"frequency_cm-1": 94, "symmetry": "Eu", "allowed_in": "infrared", "gruneisen_parameter": 1.2, "slope_cm-1_per_GPa": 2.5, "kinetic_energy_and_motion": "Sb 70%, Mn 15%"}, {"frequency_cm-1": 95, "symmetry": "A2u", "allowed_in": "infrared", "gruneisen_parameter": 0.2, "slope_cm-1_per_GPa": 0.4, "kinetic_energy_and_motion": "O 40%, Mn 36%, Sb 24%"}, {"frequency_cm-1": 104, "symmetry": "A1g", "allowed_in": "Raman", "gruneisen_parameter": 1.0, "slope_cm-1_per_GPa": 2.2, "kinetic_energy_and_motion": "Sb 85%, O 15%"}, {"frequency_cm-1": 110, "symmetry": "B2g", "allowed_in": "Raman", "gruneisen_parameter": 1.8, "slope_cm-1_per_GPa": 4.2, "kinetic_energy_and_motion": "Sb 82%, O 18%"}, {"frequency_cm-1": 117, "symmetry": "Eg", "allowed_in": "Raman", "gruneisen_parameter": -0.5, "slope_cm-1_per_GPa": -1.4, "kinetic_energy_and_motion": "O 51%, Mn 28%, Sb 21%"}, {"frequency_cm-1": 123, "symmetry": "B1g", "allowed_in": "Raman", "gruneisen_parameter": 0.5, "slope_cm-1_per_GPa": 1.3, "kinetic_energy_and_motion": "Sb 93%"}, {"frequency_cm-1": 128, "symmetry": "Eg", "allowed_in": "Raman", "gruneisen_parameter": 0.6, "slope_cm-1_per_GPa": 1.6, "kinetic_energy_and_motion": "O 48%, Mn 35%, Sb 16%"}, {"frequency_cm-1": 133, "symmetry": "Eu", "allowed_in": "infrared", "gruneisen_parameter": 0.4, "slope_cm-1_per_GPa": 1.2, "kinetic_energy_and_motion": "Sb 65%, O 31%"}, {"frequency_cm-1": 150, "symmetry": "B1u", "allowed_in": "neither Raman nor infrared", "gruneisen_parameter": 0.1, "slope_cm-1_per_GPa": 0.2, "kinetic_energy_and_motion": "O 69%, Mn 31%"}, {"frequency_cm-1": 153, "symmetry": "A1g", "allowed_in": "Raman", "gruneisen_parameter": 1.6, "slope_cm-1_per_GPa": 5.1, "kinetic_energy_and_motion": "Sb 70%, O 30%"}, {"frequency_cm-1": 164, "symmetry": "A2u", "allowed_in": "infrared", "gruneisen_parameter": -0.4, "slope_cm-1_per_GPa": -1.3, "kinetic_energy_and_motion": "O 72%, Mn 26%"}, {"frequency_cm-1": 164, "symmetry": "Eu", "allowed_in": "infrared", "gruneisen_parameter": 0.9, "slope_cm-1_per_GPa": 3.2, "kinetic_energy_and_motion": "Mn 40%, O 39%, Sb 21%"}, {"frequency_cm-1": 169, "symmetry": "B2g", "allowed_in": "Raman", "gruneisen_parameter": 1.2, "slope_cm-1_per_GPa": 4.3, "kinetic_energy_and_motion": "Sb 83%, O 17%"}, {"frequency_cm-1": 175, "symmetry": "Eg", "allowed_in": "Raman", "gruneisen_parameter": 0.94, "slope_cm-1_per_GPa": 3.5, "kinetic_energy_and_motion": "Mn 86%"}, {"frequency_cm-1": 176, "symmetry": "A2g", "allowed_in": "neither Raman nor infrared", "gruneisen_parameter": -0.07, "slope_cm-1_per_GPa": -0.3, "kinetic_energy_and_motion": "O 74%, Mn 24%"}, {"frequency_cm-1": 180, "symmetry": "A1u", "allowed_in": "neither Raman nor infrared", "gruneisen_parameter": 0.36, "slope_cm-1_per_GPa": 1.4, "kinetic_energy_and_motion": "Sb 85%, O 15%"}, {"frequency_cm-1": 192, "symmetry": "B2u", "allowed_in": "neither Raman nor infrared", "gruneisen_parameter": 0.32, "slope_cm-1_per_GPa": 1.3, "kinetic_energy_and_motion": "Sb 92%"}, {"frequency_cm-1": 203, "symmetry": "B1g", "allowed_in": "Raman", "gruneisen_parameter": -0.4, "slope_cm-1_per_GPa": -1.7, "kinetic_energy_and_motion": "O 51%, Mn 49%"}, {"frequency_cm-1": 220, "symmetry": "Eg", "allowed_in": "Raman", "gruneisen_parameter": 1.42, "slope_cm-1_per_GPa": 6.6, "kinetic_energy_and_motion": "Sb 53%, Mn 42%"}, {"frequency_cm-1": 224, "symmetry": "Eu", "allowed_in": "infrared", "gruneisen_parameter": 1.83, "slope_cm-1_per_GPa": 8.7, "kinetic_energy_and_motion": "Mn 61%, Sb 33%"}, {"frequency_cm-1": 238, "symmetry": "Eu", "allowed_in": "infrared", "gruneisen_parameter": 0.32, "slope_cm-1_per_GPa": 1.6, "kinetic_energy_and_motion": "O 75%, Mn 22%"}, {"frequency_cm-1": 247, "symmetry": "B1g", "allowed_in": "Raman", "gruneisen_parameter": 0.1, "slope_cm-1_per_GPa": 0.5, "kinetic_energy_and_motion": "O 74%, Mn 20%"}, {"frequency_cm-1": 276, "symmetry": "A2g", "allowed_in": "neither Raman nor infrared", "gruneisen_parameter": 0.16, "slope_cm-1_per_GPa": 0.9, "kinetic_energy_and_motion": "Mn 58%, O 33%"}, {"frequency_cm-1": 277, "symmetry": "Eg", "allowed_in": "Raman", "gruneisen_parameter": 0.57, "slope_cm-1_per_GPa": 3.4, "kinetic_energy_and_motion": "O 98%"}, {"frequency_cm-1": 290, "symmetry": "A1g", "allowed_in": "Raman", "gruneisen_parameter": 0.73, "slope_cm-1_per_GPa": 4.5, "kinetic_energy_and_motion": "O 72%, Sb 28%"}, {"frequency_cm-1": 320, "symmetry": "A2u", "allowed_in": "infrared", "gruneisen_parameter": 0.32, "slope_cm-1_per_GPa": 2.1, "kinetic_energy_and_motion": "O 78%, Mn 22%"}, {"frequency_cm-1": 321, "symmetry": "B1u", "allowed_in": "neither Raman nor infrared", "gruneisen_parameter": 0.42, "slope_cm-1_per_GPa": 2.9, "kinetic_energy_and_motion": "O 78%, Mn 22%"}, {"frequency_cm-1": 321, "symmetry": "Eu", "allowed_in": "infrared", "gruneisen_parameter": 0.79, "slope_cm-1_per_GPa": 5.4, "kinetic_energy_and_motion": "O 83%"}, {"frequency_cm-1": 332, "symmetry": "Eu", "allowed_in": "infrared", "gruneisen_parameter": 0.55, "slope_cm-1_per_GPa": 3.9, "kinetic_energy_and_motion": "O 53%, Mn 27%, Sb 20%"}, {"frequency_cm-1": 339, "symmetry": "B1g", "allowed_in": "Raman", "gruneisen_parameter": 0.63, "slope_cm-1_per_GPa": 4.5, "kinetic_energy_and_motion": "O 60%, Mn 30%"}, {"frequency_cm-1": 342, "symmetry": "B2g", "allowed_in": "Raman", "gruneisen_parameter": 1.0, "slope_cm-1_per_GPa": 7.2, "kinetic_energy_and_motion": "O 82%, Sb 18%"}, {"frequency_cm-1": 360, "symmetry": "A1u", "allowed_in": "neither Raman nor infrared", "gruneisen_parameter": 0.42, "slope_cm-1_per_GPa": 3.2, "kinetic_energy_and_motion": "O 87%"}, {"frequency_cm-1": 376, "symmetry": "A2g", "allowed_in": "neither Raman nor infrared", "gruneisen_parameter": 0.92, "slope_cm-1_per_GPa": 7.3, "kinetic_energy_and_motion": "O 81%"}, {"frequency_cm-1": 391, "symmetry": "Eg", "allowed_in": "Raman", "gruneisen_parameter": 0.42, "slope_cm-1_per_GPa": 3.4, "kinetic_energy_and_motion": "O 88%"}, {"frequency_cm-1": 414, "symmetry": "B2u", "allowed_in": "neither Raman nor infrared", "gruneisen_parameter": 0.49, "slope_cm-1_per_GPa": 4.3, "kinetic_energy_and_motion": "O 100%"}, {"frequency_cm-1": 453, "symmetry": "A1g", "allowed_in": "Raman", "gruneisen_parameter": 0.73, "slope_cm-1_per_GPa": 7.0, "kinetic_energy_and_motion": "O 89%; stretches Sb–O"}, {"frequency_cm-1": 457, "symmetry": "Eg", "allowed_in": "Raman", "gruneisen_parameter": 1.32, "slope_cm-1_per_GPa": 12.8, "kinetic_energy_and_motion": "O 95%"}, {"frequency_cm-1": 466, "symmetry": "B2u", "allowed_in": "neither Raman nor infrared", "gruneisen_parameter": 1.09, "slope_cm-1_per_GPa": 10.7, "kinetic_energy_and_motion": "O 92%"}, {"frequency_cm-1": 476, "symmetry": "Eu", "allowed_in": "infrared", "gruneisen_parameter": 0.92, "slope_cm-1_per_GPa": 9.3, "kinetic_energy_and_motion": "O 88%"}, {"frequency_cm-1": 488, "symmetry": "A1u", "allowed_in": "neither Raman nor infrared", "gruneisen_parameter": 0.95, "slope_cm-1_per_GPa": 9.9, "kinetic_energy_and_motion": "O 98%"}, {"frequency_cm-1": 511, "symmetry": "B2g", "allowed_in": "Raman", "gruneisen_parameter": 1.02, "slope_cm-1_per_GPa": 11.0, "kinetic_energy_and_motion": "O 92%"}, {"frequency_cm-1": 540, "symmetry": "Eg", "allowed_in": "Raman", "gruneisen_parameter": 0.83, "slope_cm-1_per_GPa": 9.5, "kinetic_energy_and_motion": "O 93%; stretches Sb–O"}, {"frequency_cm-1": 540, "symmetry": "B1u", "allowed_in": "neither Raman nor infrared", "gruneisen_parameter": 0.83, "slope_cm-1_per_GPa": 9.5, "kinetic_energy_and_motion": "O 93%; stretches Sb–O"}, {"frequency_cm-1": 541, "symmetry": "A2u", "allowed_in": "infrared", "gruneisen_parameter": 0.84, "slope_cm-1_per_GPa": 9.6, "kinetic_energy_and_motion": "O 93%; stretches Sb–O"}, {"frequency_cm-1": 577, "symmetry": "A2g", "allowed_in": "neither Raman nor infrared", "gruneisen_parameter": 0.18, "slope_cm-1_per_GPa": 2.2, "kinetic_energy_and_motion": "O 92%; stretches Sb–O"}, {"frequency_cm-1": 578, "symmetry": "Eu", "allowed_in": "infrared", "gruneisen_parameter": 0.46, "slope_cm-1_per_GPa": 5.7, "kinetic_energy_and_motion": "O 93%; stretches Sb–O"}, {"frequency_cm-1": 612, "symmetry": "B1g", "allowed_in": "Raman", "gruneisen_parameter": 0.16, "slope_cm-1_per_GPa": 2.0, "kinetic_energy_and_motion": "O 94%; stretches Sb–O"}, {"frequency_cm-1": 622, "symmetry": "Eu", "allowed_in": "infrared", "gruneisen_parameter": 0.01, "slope_cm-1_per_GPa": 0.1, "kinetic_energy_and_motion": "O 92%; stretches Sb–O"}, {"frequency_cm-1": 657, "symmetry": "A1g", "allowed_in": "Raman", "gruneisen_parameter": -0.08, "slope_cm-1_per_GPa": -1.2, "kinetic_energy_and_motion": "O 94%; stretches Sb–O"}, {"frequency_cm-1": 670, "symmetry": "B1g", "allowed_in": "Raman", "gruneisen_parameter": 0.34, "slope_cm-1_per_GPa": 4.8, "kinetic_energy_and_motion": "O 93%; stretches Sb–O"}, {"frequency_cm-1": 688, "symmetry": "Eu", "allowed_in": "infrared", "gruneisen_parameter": 0.38, "slope_cm-1_per_GPa": 5.5, "kinetic_energy_and_motion": "O 93%; stretches Sb–O"}, {"frequency_cm-1": 705, "symmetry": "B2g", "allowed_in": "Raman", "gruneisen_parameter": -0.05, "slope_cm-1_per_GPa": -0.8, "kinetic_energy_and_motion": "O 91%; stretches Sb–O"}, {"frequency_cm-1": 722, "symmetry": "A2g", "allowed_in": "neither Raman nor infrared", "gruneisen_parameter": 0.36, "slope_cm-1_per_GPa": 5.6, "kinetic_energy_and_motion": "O 93%; stretches Sb–O"}], "bulk_modulus_GPa": 47, "percent_change_of_axes_for_1_percent_of_volume": {"a": 0.38, "c": 0.24}}, "structure": {"cell": {"a": 8.763, "c": 6.007}, "sites": [["Mn", "4d", 0, 0.5, 0.25], ["Sb", "8h", 0.1676, 0.18, 0], ["O", "8g", 0.18, 0.68, 0.25], ["O", "8h", 0.1438, 0.3999, 0]], "relaxed_in": "r²SCAN+U (U = 1.7 eV on Mn)", "starting_structure": "a calculated one from the Materials Project"}, "ground_state": {"method": "r²SCAN+U", "program": "dft", "energy_above_hull_meV_per_atom": 0, "magnetic_order": "antiferromagnetic"}, "notes_on_the_results": {"notes": ["A separate calculation of its harmonic spectrum, by frozen waves, found no imaginary mode at its own wavevectors."]}, "run_times": {"this_property": ["r²SCAN+U relaxation in a fixed cell, 5 runs (28 atoms, 90 k-points, spin-polarised): from 47 s (2 steps) to 2.3 min (6 steps) on 16 vCPUs (AMD EPYC), summing to 7.4 min.", "r²SCAN+U finite-difference Γ-point phonons with their ground state, 3 runs (28 atoms, 45 k-points, spin-polarised): 8.4 to 9.1 min each on 16 vCPUs (AMD EPYC), summing to 26 min.", "Together these used 8.9 vCPU-hours."]}}